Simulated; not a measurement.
{"film": "amorphous In–Ga–Zn oxide (In:Ga:Zn = 1:1:4)", "defect": "one H in an oxygen vacancy", "method": "Plane-wave PAW DFT in VASP 6.6.1, with the potentials In_d, Ga_d_GW, Zn, O and H, at 450 eV, in a periodic amorphous cell of about 72 metal atoms, made self-consistent at the one k-point (¼, ¼, ¼). Each run begins with a rough one in PBEsol, which in a charged cell gives a BRMIX warning, as it starts from neutral atoms. Every run is a single point at a structure that r²SCAN relaxed in our DFT code, in a cell that a learned potential had quenched. A defect's structure is a minimum from a search about one site. It needn't be the lowest there, nor its charge the stable one. The cell has one defect for about 100 O, and a uniform background cancels any charge. Its O are matched to the perfect film's by the least movement, which also names any vacant site, and a distance from the defect is from the nearest of that site and its H. r²SCAN and LAK are meta-GGAs, and HSE06 is a screened hybrid. A shift is a core electron's binding energy, as XPS sees it, less its element's mean in the perfect cell. An initial-state shift has no hole, and is that of the depth of r²SCAN's 1s level, for the metals too. A shift with the hole comes from the cost in total energy of taking an electron from one atom's O 1s, In 3d, Ga 2p or Zn 2p shell and out of the cell, while the valence electrons relax, without spin, and the atoms and the other core electrons are held. That cost less the 1s level's depth is set against its mean over eight O, or two atoms of that metal, drawn at random from the perfect cell, and the difference is added to the initial-state shift. A defect's cell is aligned with the perfect one on the levels of the half of the atoms that lie furthest from the defect. The atoms described are any hydroxyl's O, the nearest metal to any H on metal and, where electrons are trapped, the nearby metal or pair of metals whose spheres gain most s electrons in r²SCAN. Beside an H, those must also match the metals that hold the electrons in our DFT code. If that leaves no O or no metal, the most changed one is added, which is that within 4 Å whose 1s level the defect moves most, up or down. In, Ga and Zn count as bonded to O within 2.65, 2.35 and 2.5 Å, and to H within 2.45, 2.2 and 2.25, and H to O within 1.3.", "film's_making": "The film is modelled by 6 cubic, periodic and stoichiometric cells of 156 atoms, with no surface and no hydrogen of their own. A learned potential cooled each from a melt, at 10 K/ps from 1,900 to 700 K, at no pressure. 2 more of this film's cells were dropped for beginning to crystallise. r²SCAN relaxed the cells to zero pressure, though a cube keeps a shear stress of about 1 GPa, and aged them: it put a vacancy (neutral, and +2) or a proton at each O, or a hydride beside each metal atom, relaxed, undid that and relaxed again, and kept any form that was over 0.04 eV lower with no O–O or metal–metal bond. A wider search can still find lower ones. A sputtered or ALD film isn't made so, and its structure may differ.", "known_errors": "An initial-state shift can have the wrong sign beside a defect: in our first 450 or so defects, r²SCAN's hole added 0.4 to 1.0 eV at a hydroxyl, and took 0.3 to 1.0 eV from a metal with trapped electrons, 0.2 ± 0.1 from a hydride's metal and 0.1 ± 0.2 from an O beside a vacancy. Beside a charged defect that was alone, with no free carriers, the shifts would be roughly 0.2 eV higher for each positive charge and lower for each negative one, which can be 100% of them, and that isn't added. The few drawn atoms leave the zero of the shifts with a hole unsure by about 0.04 eV, or 8% of a shift of 0.5 eV. In five defects' cells, a cutoff of 600 eV or four k-points moved r²SCAN's shifts by at most 0.01 eV, or 2% of their mean size. Between gases, such shifts were within about 5% of those of PySCF with all electrons, though each metal had only two or three gases. No larger cell was tried, and no second code has repeated a film.", "lab_check": "Against hydroxyls' measured O 1s shifts in eight crystalline hydroxides and oxyhydroxides, r²SCAN's were 14% (0.16 eV) off on average, mostly too small, which passes our bar of 25%. LAK's and HSE06's were 12% off. In amorphous InGaZnO₄, ZnGa₂O₄ and ZnAl₂O₄, seven separations of O 1s from a metal's line, less the same in that metal's own oxide, were 92% (0.23 eV) off in r²SCAN, which misses that bar, though the sources themselves scatter by 0.1 to 0.3 eV. The shifts of metal–metal bonds in GaSe and InSe had the right sign and were 33% too small, but are too few for a test. No shift at a vacancy or a hydride was checked.", "series": "XPS shifts: single H atoms in oxygen vacancies in amorphous In–Ga–Zn oxide (In:Ga:Zn = 1:1:4)", "cell": {"name": "cell 4, site 118, from a later search", "atoms_with_no_defect": "In12 Ga12 Zn48 O84", "side_Å": 12.52, "film's_density_g/cm³": 5.7}, "charge": "−1", "hydrogen_is": "H on metal", "metals_about_the_vacant_site_in_the_perfect_film": "GaZn2", "atoms_within_4_Å_of_the_defect_or_described_below,_by_their_numbers_in_this_cell,_xyz_in_Å": "the vacant site: 0.15 -1.33 -0.40; H 155: 0.00 0.00 0.00; Zn 59: 1.40 -0.87 -0.95; Zn 34: -1.44 -0.11 -0.65; Ga 18: 0.70 -3.02 0.03; Zn 47: 1.38 2.04 -0.07; O 101: 1.52 1.02 -1.81; O 148: -2.51 -1.75 -0.96; O 122: 2.00 1.11 1.63; O 106: -2.67 1.00 0.43; O 77: -0.21 2.81 0.63; O 88: -0.65 -3.72 1.15; O 81: -1.86 1.08 -2.19; Zn 28: -0.08 1.21 -2.94; O 102: 2.14 -3.25 1.18; O 139: 3.31 -0.65 -0.36; In 3: -1.65 2.05 1.90; Zn 68: 1.31 -3.67 -2.55; O 154: 2.45 -2.05 -2.78; O 126: -0.91 0.65 3.23; O 151: 0.79 -4.69 -0.98; In 4: -2.64 -3.35 0.49; O 143: 0.15 -0.47 -3.94; Ga 16: 3.56 0.23 1.20; In 6: 1.14 0.93 3.56; O 90: -0.52 -3.80 -3.40; In 7: -2.54 -3.00 -2.77", "about_this_form": ["In r²SCAN this form's highest filled level lies over the conduction edge or within 0.3 eV of it, so in a larger cell the band may take its electrons.", "Its H is bonded as at charge +1, and metals nearby trap the two further electrons. Except in Ga-rich films with no In, such forms nearly always lie over their site's form at +1 in HSE06, even with the Fermi level at the conduction edge."], "atoms": [{"line": "O 1s of atom 102", "is": "the most changed O within 4 Å", "neighbours_(and_how_many_O_each_metal_has)": "Ga at 1.86 Å (3 O), Zn at 1.94 Å (4 O), In at 2.05 Å (6 O)", "from_the_defect_Å": 3.19, "in_the_perfect_film": "Ga at 1.82 Å (4 O), Zn at 1.97 Å (4 O), In at 2.08 Å (6 O)", "moved_from_there_Å": 0.34, "initial-state_shift_in_r²SCAN_eV": -0.75, "of_which_the_change_from_the_perfect_film_eV": -0.39, "shift_with_the_hole_eV": {"r²SCAN": -0.82, "LAK": -0.84, "HSE06": -0.87}}, {"line": "Zn 2p of atom 34", "is": "the nearest metal to an H on metal", "neighbours": "O at 1.98, 1.98 and 1.99 Å; H at 1.59 Å; nearest metal Zn at 2.95 Å", "from_the_defect_Å": 1.59, "in_the_perfect_film": "O at 1.92, 1.98, 1.98 and 1.99 Å; nearest metal Zn at 3.02 Å", "moved_from_there_Å": 0.24, "initial-state_shift_in_r²SCAN_eV": -0.04, "of_which_the_change_from_the_perfect_film_eV": 0.39, "shift_with_the_hole_eV": {"r²SCAN": -0.47, "LAK": -0.54, "HSE06": -0.57}}, {"line": "Ga 2p of atom 18", "is": "a metal with a share of the trapped electrons", "neighbours": "O at 1.86, 1.88 and 1.96 Å; nearest metal Zn at 2.46 Å", "from_the_defect_Å": 1.83, "in_the_perfect_film": "O at 1.82, 1.82, 1.83 and 1.88 Å; nearest metal Ga at 2.97 Å", "moved_from_there_Å": 0.33, "s_electrons_gained_in_r²SCAN": 0.14, "initial-state_shift_in_r²SCAN_eV": -0.68, "of_which_the_change_from_the_perfect_film_eV": -0.15, "shift_with_the_hole_eV": {"r²SCAN": -1.26, "LAK": -1.32, "HSE06": -1.36}}], "other_atoms_within_4_Å": {"columns": "the atom (and its neighbours), its distance from the defect in Å, its initial-state shift in r²SCAN, and the change in that from the perfect film, in eV", "rows": ["Zn 59 (3 O and 1 H, was 4 O) 1.43 0.47 0.78", "Zn 47 (4 O) 2.46 -0.46 -0.06", "O 101 (Zn4) 2.57 -0.18 -0.19", "O 148 (In2Zn2) 2.75 0.12 0.00", "O 122 (InGaZn) 2.81 -0.30 -0.11", "O 106 (InZn3) 2.88 -0.38 -0.08", "O 77 (InZn2) 2.88 -0.80 -0.16", "O 88 (InGa2) 2.96 -0.43 -0.32", "O 81 (Zn4) 3.07 -0.72 -0.13", "Zn 28 (4 O) 3.18 -0.48 0.04", "O 139 (GaZn2) 3.23 -0.51 -0.17", "In 3 (4 O, was 5 O) 3.25 -0.39 -0.03", "Zn 68 (4 O) 3.38 -0.12 0.03", "O 154 (GaZn4, was GaZn3) 3.39 0.00 -0.23", "O 126 (In2Zn) 3.41 -0.28 -0.03", "O 151 (InGaZn) 3.47 -0.65 -0.27", "In 4 (6 O) 3.56 -0.17 -0.19", "O 143 (GaZn2) 3.63 -0.33 0.05", "Ga 16 (4 O) 3.76 -0.39 -0.05", "In 6 (5 O) 3.85 0.09 -0.04", "O 90 (In2GaZn) 3.94 0.50 -0.05", "In 7 (6 O) 3.96 0.24 -0.07"]}, "initial-state_shifts_in_r²SCAN_of_the_cell's_83_O": {"mean_change_from_the_perfect_film_of_the_14_within_4_Å_eV": -0.15, "greatest_eV": {"here": 1.37, "at_the_same_sites_in_the_perfect_film": 1.42}, "number_over_+0.8_eV": {"here": 2, "at_the_same_sites_in_the_perfect_film": 3}}, "rough_addition_to_the_shifts_beside_the_defect_if_it_were_alone,_with_no_background_or_free_carriers,_as_a_point_charge_in_the_film's_calculated_static_permittivity_eV": -0.22, "mean_seconds_for_one_hole_on_16_vCPUs,_with_the_last_two_starting_from_r²SCAN's_orbitals": {"the start in PBEsol": 214, "r²SCAN": 383, "LAK": 394, "HSE06": 2531}, "run_times": ["r²SCAN ground state, with core levels and field gradients, in VASP, 2 runs (156 atoms): 666 to 700 s each on 16 vCPUs (AMD EPYC).", "single points with a core hole in r²SCAN, then LAK, then HSE06, in VASP, 3 runs (156 atoms): 3,141 to 3,876 s each on 16 vCPUs (AMD EPYC).", "LAK ground state, with core levels and field gradients, in VASP (156 atoms): 574 s on 16 vCPUs (AMD EPYC).", "HSE06 ground state, with core levels and field gradients, in VASP (156 atoms): 2,932 s on 16 vCPUs (AMD EPYC)."]}